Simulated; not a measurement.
{"formula": "Cs3Sb", "space_group": "P6_3/mmc", "property": "refractive index and optical absorption", "method": {"name": "r²SCAN+rVV10 by independent particles, moved to HSE06's gap, without excitons, local fields, phonons or spin–orbit coupling", "program": "dft", "known_error": "In our tests on 54 crystals with direct gaps over 1.2 eV, it missed the refractive index measured below the gap by 3% on average, while Abbe numbers were about a quarter too high, and absorption near the edge was often only half the measured."}, "notes": ["If p, d or f levels of Sb form a band edge, spin–orbit coupling mixes them, which can brighten a weak or forbidden transition, though not one that parity forbids, and can shrink the spread between polarisations."], "caution": "Some of these results are doubtful; see the notes after them.", "structure": {"cell": {"a": 6.547, "c": 11.599}, "sites": [["Cs", "2b", 0, 0, 0.25], ["Cs", "4f", "1/3", "2/3", 0.5843], ["Sb", "2c", "1/3", "2/3", 0.25]], "relaxed_in": "r²SCAN+rVV10", "starting_structure": "a calculated one from the Open Quantum Materials Database"}, "values": {"refractive_index_at_long_wavelengths": 2.6, "electronic_permittivity": 6.77, "refractive_index_at_589_nm": 2.72, "refractive_index_at_589_nm_by_polarisation": {"across c": 2.53, "along c": 3.08}, "birefringence_at_long_wavelengths": 0.041, "birefringence_at_589_nm": 0.545, "abbe_number": null, "onset_of_direct_absorption_at_1_per_μm_eV": 0.93, "onset_above_band_gap_eV": 0.34, "onset_of_direct_absorption_at_10_per_μm_eV": 1.45, "direct_absorption_at_589_nm_per_μm": 15, "efficiency_of_an_ideal_solar_cell_0.5_μm_thick_by_direct_absorption_percent": 14.2}, "measured": ["Measured on Cs3Sb (phase not stated): refractive index 1.98 (at 405 nm).", "Measured on Cs3Sb (phase not stated): refractive index 3.81 (at 650 nm).", "Measured on Cs3Sb (phase not stated): refractive index 2.96 (at 532 nm).", "Measured on Cs3Sb (phase not stated): refractive index 3.61 (at 1064 nm)."], "ground_state": {"method": "r²SCAN+rVV10", "program": "dft", "energy_above_hull_meV_per_atom": 29, "magnetic_order": "none"}, "notes_on_the_results": {"notes": ["Every transition is moved up by 0.32 eV, which makes the least direct gap 0.84 eV, as in HSE06. The band gap in HSE06 is 0.60 eV, and without phonons nothing is absorbed between the two.", "The transition across r²SCAN+rVV10's least direct gap, at Γ, is weak: its Kane energy 2|p|²/m is 0.74 eV, as a mean over polarisations (0.00 across c and 2.2 along c). The first transition at that point whose mean Kane energy is 1 eV or more lies 0.41 eV higher.", "Some polarisation reaches 1 per μm at 0.85 eV, and at 1.26 eV all of them do, a spread of 0.40 eV. By axis, it is first reached at 1.26 eV across c and 0.85 eV along c.", "Up to 8 eV, the mean ε₂, smoothed by 0.1 eV, has peaks of 5.0 at 1.7 eV and 7.3 at 3.4 eV.", "Light of 589 nm lies above the direct gap, so the index there is the real part of a complex one, which we haven't tested and which can change fast with the wavelength. The mean index doesn't rise from 656 nm to 486, where it is 2.54 and 2.43, so it has no Abbe number.", "Sunlight (AM1.5G) offers 62.4 mA/cm² above the band gap of 0.60 eV, of which a film 500 nm thick on a mirror, with no reflection at its front, absorbs 48.2 by direct transitions. With only the radiative loss of a perfect absorber with that gap, a film's efficiency would be 14.2%.", "Spin–orbit coupling, which is left out, narrows the least direct gap by 0.08 eV, and may move the onsets by as much.", "The onsets share the error of HSE06's gap. In our tests on 27 semiconductors to which it gave under 1 eV, HSE06 missed the measured gap by 0.2 eV on average.", "The remaining notes are on the crystal's structure and ground state.", "The crystal lies 29 meV per atom above another structure of this formula, one from our own calculations in space group Pmmn.", "Another structure of this formula, one from the Materials Project in space group Fm-3m, lies 23 meV per atom below the crystal.", "In r²SCAN+rVV10, a gap as narrow as this crystal's is often half the real one, or less."]}, "run_times": {"this_property": ["HSE06 single point with band energies, 2 runs (8 atoms, 48 k-points): 26 s (bands at 4 k-points) and 57 s (bands at 3 k-points) on 16 vCPUs (Intel Xeon).", "r²SCAN+rVV10 single point with independent-particle optics (8 atoms, 81 k-points, 112 bands, k·p interpolation between the k-points): 61 s on 4 vCPUs (Intel Xeon).", "r²SCAN+rVV10 single point with independent-particle optics (8 atoms, 81 k-points, 1 k-point for the optics, 17 empty bands): 45 s on 4 vCPUs (Intel Xeon).", "Together these used 29 vCPU-minutes."]}}